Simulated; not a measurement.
{"formula": "Cs5HI4", "space_group": "I4", "property": "relaxed structure and formation energy", "method": {"name": "r²SCAN+rVV10", "program": "dft"}, "notes": ["A learned potential took the relaxation's first steps, and DFT finished it. No distortion of lower symmetry was looked for, except any that an order of spins or orbitals brings, so the crystal may be unstable against one.", "The values with spin–orbit coupling rest on a further run, with no atom moved. All the others leave it out.", "The hull is built from a list of measured and predicted phases of these elements, in the same method. Most of those were relaxed by a learned potential and then loosely by DFT, which in a few left the potential's cell as it was.", "A label such as Cs1 counts that element's sites, in the structure's order.", "The formation energy is relative to bcc Cs, H₂ molecules and solid I₂.", "Our list of phases has no other structure of this formula, so none was compared.", "The gap in r²SCAN+rVV10 is typically 20 to 30% too narrow, by our tests."], "values": {"formation_energy_eV_per_atom": -1.439, "energy_above_hull_meV_per_atom": 63, "cohesive_energy_eV_per_atom": 2.64, "band_gap_eV": 3.46, "gap_is_direct": false, "least_direct_gap_eV": 3.59, "density_g_per_cm3": 3.75, "volume_Å3_per_atom": 51.96, "magnetic_order": "none", "formation_energy_with_spin_orbit_eV_per_atom": -1.429, "band_gap_with_spin_orbit_eV": 3.46, "least_direct_gap_with_spin_orbit_eV": 3.58, "dimensions_of_bonding": 3, "is_polar": true, "nearest_neighbours_Å": {"Cs–H": 3.16, "Cs–I": 3.73}, "neighbours": {"Cs1": "1 H at 3.16 Å and 4 I at 3.73 Å [CsHI₄ square pyramid]", "Cs2": "1 H at 3.34 Å and 5 I at 3.77 to 3.92 Å [CsHI₅ octahedron, uneven bonds, angles 81 to 100°]", "H": "5 Cs (1 at 3.16 and 4 at 3.34 Å)", "I": "6 Cs at 3.73 to 3.92 Å"}, "lowest_mixture_of_other_formulas": [{"formula": "CsI", "space_group": "Pm-3m", "share_of_atoms": 0.8, "formation_energy_eV_per_atom": -1.802, "structure_is_from": "the Materials Project"}, {"formula": "CsH", "space_group": "Pm-3m", "share_of_atoms": 0.2, "formation_energy_eV_per_atom": -0.3, "structure_is_from": "the Materials Project"}], "energy_above_that_mixture_meV_per_atom": 63}, "structure": {"cell": {"a": 11.706, "c": 7.583}, "sites": [["Cs", "2a", 0, 0, 0], ["Cs", "8c", 0.0926, 0.2688, 0.4514], ["H", "2a", 0, 0, 0.4171], ["I", "8c", 0.087, 0.3046, 0.9499]], "relaxed_in": "r²SCAN+rVV10", "before_relaxation": {"source": "a calculated one from the Alexandria database", "space_group": "I4", "cell": {"a": 11.994, "c": 7.786}, "sites": [["Cs", "2a", 0, 0, 0], ["Cs", "8c", 0.0907, 0.2742, 0.4433], ["H", "2a", 0, 0, 0.3995], ["I", "8c", 0.0927, 0.3004, 0.9417]]}}, "notes_on_the_results": {"notes": ["The CsH in the mixture lies 7 meV per atom below a measured form, which is in space group Fm-3m (COD 9008622).", "The relaxed crystal is itself among the listed phases, one from Alexandria.", "No moments survive from a start with parallel spins.", "The band gap is indirect, from the zone-boundary point k = (0.5, 0.5, 0.5) to the zone-boundary point k = (0.5, 0.5, 0). The least direct gap lies at the zone-boundary point k = (0.5, 0.5, 0). Here k is in the reciprocal axes of the conventional cell."], "on_the_method": {"known_error": "On compounds with a large volume per atom in our tests, it missed measured formation enthalpies by 0.06 eV per atom and volumes by 1.7% on average. Its competing phases and elements may have used any of our builds. Put on one zero, their energies agreed within 0.13 meV per atom in nine of ten, but about one magnetic run in fifty ended in another state."}}, "run_times": {"relaxation_and_ground_state": ["The learned potential PET-MAD, first guess at the structure, which DFT may not use (10 atoms): 13 s on 4 vCPUs (Intel Xeon).", "r²SCAN+rVV10 single point, 2 runs (10 atoms, 3×3×3 k-mesh): 13 s and 34 s (spin-polarised) on 4 vCPUs (Intel Xeon).", "r²SCAN+rVV10 relaxation, 2 runs (10 atoms): 16 s (3×3×3 k-mesh, 5 steps) and 17 s (96 k-points, 2 steps) on 16 vCPUs (Intel Xeon).", "r²SCAN+rVV10 single point with band energies, 2 runs (10 atoms, 3×3×3 k-mesh): 10 s (bands at 26 k-points) and 23 s (bands at 34 k-points) on 16 vCPUs (Intel Xeon).", "r²SCAN+rVV10+SOC single point with band energies (10 atoms, 3×3×3 k-mesh, bands at 9 k-points): 21 s on 16 vCPUs (Intel Xeon).", "Together these used 27 vCPU-minutes."]}}